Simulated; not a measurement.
{"series": "Scattering at the faces of TiSi2 (C54), with one adsorbed O in the cell", "what_changes": "the face", "about": "These values are gathered from the members' own records, and the series may have further members that aren't given here. A pair of members is compared in the methods that have both. The methods disagree on it if two put it in opposite orders, each by more than any stated margin, and it's otherwise too close to tell if one is within that margin. Signs are counted likewise. A percentage is null where the mean size is within the margin. Agreement between methods doesn't show that they're right.", "quantities": [{"quantity": "the defect's cross-section, in Å²", "methods_and_checks": ["Plane-wave PAW DFT in the DFT code gave the probabilities with which the face reflects each Bloch state at the Fermi level of a half-infinite crystal into each other one. Boltzmann's equation then gave what that costs a current along the face, with the crystal's own band velocities and one mean free path for all states. Nothing is fitted. Structures were relaxed in r²SCAN (with rVV10 under a sheet), in cells about 1 nm wide, but for steps and ordered layers. A learned potential first relaxed any defects and roughness, and annealed or melted any cover that was laid at random, which may have ordered. All methods share those structures. Faces and their endings were chosen by their geometry, and not by their energies. drift_lost is 0 for a face that keeps every electron's velocity along it, and 1 for a diffuse one, and it passes 1 where electrons are turned back. One minus it is the specularity that gives a thick film the same resistivity under Fuchs' boundary condition on this crystal's own Fermi surface. That isn't the one that the free-electron formula would fit, nor the share that keeps its wavevector. The added resistivity times the thickness is for one such face on a film that is much thicker than the mean free path, and doesn't depend on that path. Both are means over the current's directions in the face, unless one is named. A point defect's cross-section is the rise in drift_lost over the flat bare face's, times the area for each defect. The atoms are frozen. Left out are roughness on scales beyond the cell, any conduction by surface states or by a covering layer itself, collisions while an electron lingers at the face, and a thin film's own quantised bands. This method missed its lab check. The main method differed from 14 measured rises in resistivity of thin single-crystal films, of 6 elemental metals, by a factor of 1.8 on average (all too low), with a guessed roughness or cover and the other face diffuse. In the one magnet it was over fourfold too low. It differed from 12 measured effects of covering or roughening a face by a factor of 2.0 on average, and on differences between one metal's covers did hardly better than predicting none. Nearly all of those measurements are from one laboratory. No compound has a firm check. Earlier calculations of scattering at faces missed too. For adsorbates in eight small cells, a cutoff of 570 eV, a thicker slab and a denser self-consistent mesh each moved drift_lost by at most 1.5%, four times the summed k-points by at most 3% (but one bare face's by 7%), and a deeper and finer relaxation by at most 6%. Cells 1.5 times as wide moved it by at most 3% for four rough faces and by +13% for an oxidised one, and raised four lone adsorbates' cross-sections by 0 to 23%. A smearing of 0.2 eV can itself change a face's reflections. Quantum wave packets, in tight-binding models fitted to DFT, were run on wide unrelaxed films 4 to 10 nm thick, with a lifetime of 15 fs. Their rise over the bulk's resistivity was the following multiple of this model's for the same finite film: 1.07 to 1.4 for rough Cu(111) and Cu(100), 1.4 to 1.6 for rough Rh(111), 1.6 to 2.4 for rough Mo(100), 0.8 to 0.9 for flat Cu(111), 1.2 to 1.3 for flat Rh(111), and 1.6 to 1.9 for flat Mo(100). On flat Cu(100) they gave a rise of 2 to 4%, where this model gives under 0.5%."], "members": [{"member": "TiSi2(001)", "note": "It has one in each 157 Å². In this cell the flat bare face is reconstructed, with its outermost atoms 0.16 Å rms off the crystal's period. It may differ in another cell or when warm.", "r²SCAN": 47.1, "PBEsol": 45.6, "LAK": 48.0}, {"member": "TiSi2(010), ending in Si that lies 0.72 Å above the next layer, of Ti", "note": "It has one in each 163 Å². In this cell the flat bare face is reconstructed, with 4 of its atoms over 0.8 Å from any of the crystal's sites. It may differ in another cell or when warm.", "r²SCAN": 30.3, "PBEsol": 30.2, "LAK": 29.3}], "agreement": {"margin": 1.5, "all methods": {"on_each_member's_sign": {"agree": 2, "disagree": 0}, "on_each_pair's_order": {"agree": 1, "disagree": 0}}, "PBEsol against r²SCAN": {"on_each_member's_sign": {"agree": 2, "disagree": 0}, "on_each_pair's_order": {"agree": 1, "disagree": 0}, "mean_difference": -0.8, "mean_absolute_difference_as_percent_of_the_mean_size": 2.1, "mean_absolute_difference_in_changes_between_members_as_percent_of_their_mean_size": 8.3}, "LAK against r²SCAN": {"on_each_member's_sign": {"agree": 2, "disagree": 0}, "on_each_pair's_order": {"agree": 1, "disagree": 0}, "mean_difference": -0.05, "mean_absolute_difference_as_percent_of_the_mean_size": 2.5, "mean_absolute_difference_in_changes_between_members_as_percent_of_their_mean_size": 11.3}}}, {"quantity": "the rise in resistivity times thickness for one defect on each nm², in µΩ cm nm", "methods_and_checks": ["Plane-wave PAW DFT in the DFT code gave the probabilities with which the face reflects each Bloch state at the Fermi level of a half-infinite crystal into each other one. Boltzmann's equation then gave what that costs a current along the face, with the crystal's own band velocities and one mean free path for all states. Nothing is fitted. Structures were relaxed in r²SCAN (with rVV10 under a sheet), in cells about 1 nm wide, but for steps and ordered layers. A learned potential first relaxed any defects and roughness, and annealed or melted any cover that was laid at random, which may have ordered. All methods share those structures. Faces and their endings were chosen by their geometry, and not by their energies. drift_lost is 0 for a face that keeps every electron's velocity along it, and 1 for a diffuse one, and it passes 1 where electrons are turned back. One minus it is the specularity that gives a thick film the same resistivity under Fuchs' boundary condition on this crystal's own Fermi surface. That isn't the one that the free-electron formula would fit, nor the share that keeps its wavevector. The added resistivity times the thickness is for one such face on a film that is much thicker than the mean free path, and doesn't depend on that path. Both are means over the current's directions in the face, unless one is named. A point defect's cross-section is the rise in drift_lost over the flat bare face's, times the area for each defect. The atoms are frozen. Left out are roughness on scales beyond the cell, any conduction by surface states or by a covering layer itself, collisions while an electron lingers at the face, and a thin film's own quantised bands. This method missed its lab check. The main method differed from 14 measured rises in resistivity of thin single-crystal films, of 6 elemental metals, by a factor of 1.8 on average (all too low), with a guessed roughness or cover and the other face diffuse. In the one magnet it was over fourfold too low. It differed from 12 measured effects of covering or roughening a face by a factor of 2.0 on average, and on differences between one metal's covers did hardly better than predicting none. Nearly all of those measurements are from one laboratory. No compound has a firm check. Earlier calculations of scattering at faces missed too. For adsorbates in eight small cells, a cutoff of 570 eV, a thicker slab and a denser self-consistent mesh each moved drift_lost by at most 1.5%, four times the summed k-points by at most 3% (but one bare face's by 7%), and a deeper and finer relaxation by at most 6%. Cells 1.5 times as wide moved it by at most 3% for four rough faces and by +13% for an oxidised one, and raised four lone adsorbates' cross-sections by 0 to 23%. A smearing of 0.2 eV can itself change a face's reflections. Quantum wave packets, in tight-binding models fitted to DFT, were run on wide unrelaxed films 4 to 10 nm thick, with a lifetime of 15 fs. Their rise over the bulk's resistivity was the following multiple of this model's for the same finite film: 1.07 to 1.4 for rough Cu(111) and Cu(100), 1.4 to 1.6 for rough Rh(111), 1.6 to 2.4 for rough Mo(100), 0.8 to 0.9 for flat Cu(111), 1.2 to 1.3 for flat Rh(111), and 1.6 to 1.9 for flat Mo(100). On flat Cu(100) they gave a rise of 2 to 4%, where this model gives under 0.5%."], "members": [{"member": "TiSi2(001)", "note": "It has one in each 157 Å². In this cell the flat bare face is reconstructed, with its outermost atoms 0.16 Å rms off the crystal's period. It may differ in another cell or when warm.", "r²SCAN": 7.73, "PBEsol": 7.52, "LAK": 7.85}, {"member": "TiSi2(010), ending in Si that lies 0.72 Å above the next layer, of Ti", "note": "It has one in each 163 Å². In this cell the flat bare face is reconstructed, with 4 of its atoms over 0.8 Å from any of the crystal's sites. It may differ in another cell or when warm.", "r²SCAN": 5.87, "PBEsol": 5.85, "LAK": 5.68}], "agreement": {"margin": 0.2, "all methods": {"on_each_member's_sign": {"agree": 2, "disagree": 0}, "on_each_pair's_order": {"agree": 1, "disagree": 0}}, "PBEsol against r²SCAN": {"on_each_member's_sign": {"agree": 2, "disagree": 0}, "on_each_pair's_order": {"agree": 1, "disagree": 0}, "mean_difference": -0.115, "mean_absolute_difference_as_percent_of_the_mean_size": 1.7, "mean_absolute_difference_in_changes_between_members_as_percent_of_their_mean_size": 10.2}, "LAK against r²SCAN": {"on_each_member's_sign": {"agree": 2, "disagree": 0}, "on_each_pair's_order": {"agree": 1, "disagree": 0}, "mean_difference": -0.035, "mean_absolute_difference_as_percent_of_the_mean_size": 2.3, "mean_absolute_difference_in_changes_between_members_as_percent_of_their_mean_size": 16.7}}}]}